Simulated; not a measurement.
{"formula": "LaZnBi2", "space_group": "P4/nmm", "property": "electric field gradients and quadrupole couplings", "method": {"name": "r²SCAN+rVV10", "program": "dft", "known_error": "In our tests on 74 crystals, 83 quadrupole couplings of various elements lay typically 10% from the measured ones, and within 25% four times in five, though small ones can be far off."}, "notes": ["The gradients are for atoms at rest. Vzz is the tensor's principal value of largest size. A coupling is the size of eQVzz/h, for the isotope's tabulated quadrupole moment Q (Stone, IAEA, INDC(NDS)-0833, 2021, and for Bi arXiv:2503.19488). A site's number counts its element's sites in the structure's order. The gradients are calculated with harder PAW data than usual, which can change the gradients at elements other than Bi by about a tenth.", "Spin–orbit coupling is left out, which can move the gradients at and beside Bi. In our tests it moved some heavy elements' by next to nothing, and Bi's in Bi₂Se₃ by over half."], "caution": "Some of these results are doubtful; see the notes after them.", "structure": {"origin_choice": 2, "cell": {"a": 4.72, "c": 9.947}, "sites": [["La", "2c", 0.25, 0.25, 0.2491], ["Zn", "2a", 0.75, 0.25, 0], ["Bi", "2b", 0.75, 0.25, 0.5], ["Bi", "2c", 0.25, 0.25, 0.8357]], "relaxed_in": "r²SCAN+rVV10", "starting_structure": "a calculated one from the Alexandria database"}, "values": {"sites": {"La": {"Vzz_1e21_V_per_m2": -1.7, "asymmetry": 0.0, "isotope": "139La", "quadrupole_coupling_size_MHz": 8.47, "highest_NQR_line_MHz": 1.82}, "Zn": {"Vzz_1e21_V_per_m2": -1.54, "asymmetry": 0.0, "isotope": "67Zn", "quadrupole_coupling_size_MHz": 4.54, "highest_NQR_line_MHz": 1.36}, "Bi1": {"Vzz_1e21_V_per_m2": -70.2, "asymmetry": 0.0, "Vzz_axis": "along c", "isotope": "209Bi", "quadrupole_coupling_size_MHz": 716, "highest_NQR_line_MHz": 119}, "Bi2": {"Vzz_1e21_V_per_m2": 13.5, "asymmetry": 0.0, "Vzz_axis": "along c", "isotope": "209Bi", "quadrupole_coupling_size_MHz": 137, "highest_NQR_line_MHz": 22.9}}}, "ground_state": {"method": "r²SCAN+rVV10", "program": "dft", "energy_above_hull_meV_per_atom": 80, "magnetic_order": "none"}, "notes_on_the_results": {"notes": ["By Löwdin's projections, Bi1's p orbital along the axis of Vzz holds 1.32 electrons, and the two across it 1.02 each on average; Bi2's p orbital along the axis of Vzz holds 1.30 electrons, and the two across it 1.31 each on average. These counts move charge from anions to cations, so they compare only between sites with like neighbours, and to about 0.03 electron. In our tests such counts followed large changes of a gradient, but not always those of about 10%.", "At La and Zn, a coarser mesh of k-points may change the gradient by up to a quarter, or by 0.04 × 10²¹ V/m² where it is small."]}, "run_times": {"this_property": ["r²SCAN+rVV10 single point with electric field gradients, 2 runs (8 atoms, 800 eV cutoff): 35 s (1,728 k-points) and 42 s (968 k-points) on 16 vCPUs.", "r²SCAN+rVV10 single point (8 atoms, 384 k-points): 26 s on 4 vCPUs (Intel Xeon).", "Together these used 22 vCPU-minutes."]}}